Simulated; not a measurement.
{"formula": "CaRhGaGe2", "space_group": "I-4m2", "property": "band gap", "method": {"name": "HSE06, without phonons or spin–orbit coupling", "program": "dft", "known_error": "In our tests HSE06 closed several narrow gaps, of up to 0.3 eV, and an optical one of 0.75 eV. A zero can also be false where the real crystal has a lower symmetry."}, "values": {"band_gap_eV": 0.0}, "structure": {"cell": {"a": 4.094, "c": 10.882}, "sites": [["Ca", "2a", 0, 0, 0], ["Rh", "2c", 0, 0.5, 0.25], ["Ga", "2d", 0, 0.5, 0.75], ["Ge", "4e", 0, 0, 0.3844]], "relaxed_in": "r²SCAN", "starting_structure": "a calculated one from the Alexandria database"}, "ground_state": {"method": "r²SCAN", "program": "dft", "energy_above_hull_meV_per_atom": 101, "band_gap_eV": 0.0, "magnetic_order": "none"}, "run_times": {"this_property": ["HSE06 single point with band energies (5 atoms, 147 k-points, bands at 6 k-points): 15 s on 16 vCPUs (AMD EPYC)."]}}